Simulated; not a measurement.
{"formula": "V2MoSe4S2", "space_group": "P3m1", "property": "electric field gradients and quadrupole couplings", "method": {"name": "r²SCAN+rVV10", "program": "dft", "known_error": "In our tests on 74 crystals, none a known magnet or with a U, 83 quadrupole couplings lay typically 10% from the measured ones, but small ones can be far off, and in four salts with nearly degenerate d orbitals Fe's Mössbauer splittings were mostly 1.6 to 3 times too large."}, "notes": ["The gradients are for atoms at rest. Vzz is the tensor's principal value of largest size. A coupling is the size of eQVzz/h, for the isotope's tabulated quadrupole moment Q (Stone, IAEA, INDC(NDS)-0833, 2021). A site's number counts its element's sites in the structure's order.", "The gradients are those of the magnetic state, whose order, uneven filling of the orbitals or slight distortion can give a site a gradient or an asymmetry that the structure's symmetry forbids. Where it makes a site's atoms differ, the largest is given. An NQR line leaves out the hyperfine field of that order, which would split it.", "The remaining notes are on the crystal's structure and ground state.", "r²SCAN+rVV10 can choose the wrong magnetic order, or give one to a crystal that really has none."], "caution": "The crystal's structure or ground state is in some doubt; see the notes after the results.", "values": {"sites": {"V1": {"Vzz_1e21_V_per_m2": -5.15, "asymmetry": 0.0, "Vzz_axis": "along c", "isotope": "51V", "quadrupole_coupling_size_MHz": 6.48, "highest_NQR_line_MHz": 1.39}, "V2": {"Vzz_1e21_V_per_m2": -5.18, "asymmetry": 0.0, "Vzz_axis": "along c", "isotope": "51V", "quadrupole_coupling_size_MHz": 6.51, "highest_NQR_line_MHz": 1.4}, "Mo": {"Vzz_1e21_V_per_m2": -8.64, "asymmetry": 0.0, "isotope": "95Mo", "quadrupole_coupling_size_MHz": 4.6, "highest_NQR_line_MHz": 1.38}, "Se1": {"Vzz_1e21_V_per_m2": -9.98, "asymmetry": 0.0}, "Se2": {"Vzz_1e21_V_per_m2": -10.2, "asymmetry": 0.0}, "Se3": {"Vzz_1e21_V_per_m2": -10.0, "asymmetry": 0.0}, "Se4": {"Vzz_1e21_V_per_m2": -10.5, "asymmetry": 0.0}, "S1": {"Vzz_1e21_V_per_m2": -5.93, "asymmetry": 0.0, "isotope": "33S", "quadrupole_coupling_size_MHz": 9.94, "highest_NQR_line_MHz": 4.97}, "S2": {"Vzz_1e21_V_per_m2": -6.13, "asymmetry": 0.0, "isotope": "33S", "quadrupole_coupling_size_MHz": 10.3, "highest_NQR_line_MHz": 5.15}}}, "structure": {"cell": {"a": 3.269, "c": 19.658}, "sites": [["V", "1a", 0, 0, 0], ["V", "1b", "1/3", "2/3", 0.33], ["Mo", "1a", 0, 0, 0.6508], ["Se", "1a", 0, 0, 0.2486], ["Se", "1a", 0, 0, 0.4112], ["Se", "1b", "1/3", "2/3", 0.0814], ["Se", "1b", "1/3", "2/3", 0.9187], ["S", "1b", "1/3", "2/3", 0.5731], ["S", "1b", "1/3", "2/3", 0.7284]], "relaxed_in": "r²SCAN+rVV10", "starting_structure": "a calculated one from the Alexandria database"}, "ground_state": {"method": "r²SCAN+rVV10", "program": "dft", "energy_above_hull_meV_per_atom": 35, "magnetic_order": "ferrimagnetic", "kind_of_order_is_decided_in_this_method": false}, "notes_on_the_results": {"notes": ["By Löwdin's projections, V1's d orbitals hold 3.85 electrons, and dxy + dx²−y² − (dxz + dyz)/2 − dz² is −0.10, with z along the axis of Vzz; V2's d orbitals hold 3.86 electrons, and dxy + dx²−y² − (dxz + dyz)/2 − dz² is −0.10, with z along the axis of Vzz. These counts move charge from anions to cations, so they compare only between sites with like neighbours, and to about 0.03 electron. A positive imbalance makes Vzz more positive, but uneven p orbitals, which aren't counted, often outweigh it.", "The remaining notes are on the crystal's structure and ground state.", "The magnetic order is undecided, since the lowest states are too close to rank with confidence. Its opposed V moments are equal, as in an antiferromagnet, and it counts as ferrimagnetic only because no symmetry relates their sites.", "The gap depends on the order: in r²SCAN+rVV10 and on the same k-points, another state, with a net moment of 2.0 μB per formula unit, has a gap that is 0.07 eV narrower.", "Calculated moments can open a gap as narrow as this crystal's in one that is really a metal, as r²SCAN's do in TaSe₂, though a real gap may also be wider."]}, "run_times": {"this_property": ["r²SCAN+rVV10 single point with electric field gradients (9 atoms, 288 k-points, spin-polarised): 30 s on 16 vCPUs (AMD EPYC).", "r²SCAN+rVV10 single point (9 atoms, 288 k-points, spin-polarised): 26 s on 16 vCPUs (AMD EPYC).", "Together these used 15 vCPU-minutes."]}}